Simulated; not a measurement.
{"formula": "Ni2Ge", "space_group": "P2_1/m", "property": "Bader charges", "method": {"name": "r²SCAN, with Bader's analysis of the density", "program": "our DFT code", "known_error": "In our tests on over 100 crystals, our DFT code's and VASP's mean charges of an element differed by 0.01 e in the median, and by about 0.3 e at most, in perchlorates, where our DFT code's match a calculation with all the electrons."}, "notes": ["Sites are numbered by element in the order of the structure's list, and are given only where an element's atoms differ by 0.05 e or more.", "A Bader charge is not an oxidation state: in a salt it's usually smaller, and in an alloy it also counts how the atoms share the space.", "Our own script averages the atoms' charges, and gives any maximum of the density on a bond between two like atoms of a non-metal or metalloid to those atoms.", "Electrons between the atoms, as in an electride, count as an atom's unless the density has a maximum there."], "caution": "The crystal's structure or ground state is in some doubt; see the notes after the results.", "structure": {"cell": {"a": 3.558, "b": 3.453, "c": 5.884, "beta": 96.21}, "sites": [["Ni", "2e", 0.1812, 0.25, 0.1549], ["Ni", "2e", 0.7486, 0.25, 0.5035], ["Ge", "2e", 0.2978, 0.25, 0.7739]], "relaxed_in": "r²SCAN", "starting_structure": "a calculated one from the Alexandria database"}, "values": {"mean_charges_e": {"Ni": -0.05, "Ge": 0.11}, "charges_of_unlike_sites_e": {"Ni1": 0.01, "Ni2": -0.11}, "mean_basin_volumes_Å3": {"Ni": 11.2, "Ge": 13.5}}, "ground_state": {"method": "r²SCAN", "program": "our DFT code", "energy_above_hull_meV_per_atom": 24, "magnetic_order": "none"}, "notes_on_the_results": {"notes": ["The remaining notes are on the crystal's structure and ground state.", "Another structure of this formula, one from the Materials Project in space group Pnma, lies 22 meV per atom below the crystal."]}, "run_times": {"this_property": ["Our DFT code, r²SCAN single point with Bader charges (6 atoms, 1,176 k-points): 41 s on 4 vCPUs (AMD EPYC)."]}}